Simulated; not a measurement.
{"material": "amorphous Ta₇₇Si₂₃ oxide", "family": "optical oxide films and glasses", "design": {"base": "Ta", "second": "Si", "second_percent": 23, "third": null, "third_percent": 0, "fourth": null, "fourth_percent": 0}, "nominal_atomic_percent": {"O": 70.46, "Si": 6.79, "Ta": 22.75}, "method": "One cell of this glass, which learned potentials quenched from the melt and DFT then relaxed. One cell's values scatter about the glass's. Springs kept the hot anions from pairing. So fast a quench leaves more disorder than a real glass has, and the composition may really crystallise or unmix. VASP then calculated the cells in r²SCAN+rVV10 at one k-point, without spin. A cell counts as relaxed if no force is over 0.15 eV/Å. A learned potential proposes how the ions follow a strain or a field, and directions in which it slides are pinned. That can leave one cell's modulus a fifth too high. The moduli are Voigt's averages, an upper bound. Neighbours are counted within 1.32 times the cation's usual distance to its three nearest anions, and their means are over the cations. The mean bond length averages each kind of bond's median. The formation energy is from the elements' crystals and molecules, whose runs had their own cutoff and k-meshes, with no correction. The electrons' responses are plain r²SCAN's. The spectrum is of independent electrons on a finer mesh, with the empty bands raised by HSE06's shift. Tauc's line is fitted where α is 30,000 to 200,000 per cm, and no gap is given where it ends well below the cells' lowest transitions. The index is at 633 nm, from ε∞ in a finite field, with that spectrum's dispersion.", "check_against_measurements": {"summary": "Against measurements on dense films and bulk glasses of oxides and oxynitrides, this method's mean error, and its root-mean-square error in a change, were: density 1% low and 5% (45 cases); Young's modulus 18% low and 21% (29 cases); index 1% high and 3% (34 cases); dielectric constant κ 3% low and 37% (76 cases); Tauc gap 13% low and 23% (31 cases, and 1 with no value). Over amorphous materials of all sorts, they were 1% high and 2% for 50 bond lengths, and 1% high and 13% for 53 coordination numbers. No formation energy or thermal conductivity was compared.", "properties": {"density": {"bar": "met", "least_change_taken_as_resolved": "12%"}, "Young's modulus": {"bar": "missed, with an error in a change of 21% (23% among films), against a bar of 11% and 64% for predicting no change", "least_change_taken_as_resolved": "26%"}, "refractive index": {"bar": "missed, with an error in a change of 4.1% among films, against a bar of 3.5% and 19% for predicting no change", "least_change_taken_as_resolved": "7%"}, "dielectric constant κ": {"bar": "missed, with an error in a change of 37% (45% among films), against a bar of 15% and 90% for predicting no change", "least_change_taken_as_resolved": "57%"}, "Tauc gap": {"bar": "missed, with an error in a change of 23%, against a bar of 9% and 39% for predicting no change", "least_change_taken_as_resolved": "26%"}, "mean bond length": {"bar": "missed, with an error in a change of 2.7% among films, against a bar of 2% and 22% for predicting no change", "least_change_taken_as_resolved": "4%"}, "mean coordination number": {"bar": "missed, with an error in a change of 13% (15% among films), against a bar of 10% and 69% for predicting no change", "least_change_taken_as_resolved": "17%"}}}, "atoms_in_the_cell": {"O": 69, "Si": 7, "Ta": 22}, "density_g_per_cm3": 6.389, "youngs_modulus_gpa": 89.009, "mean_coordination": 5.172, "mean_bond_length_angstrom": 1.892, "formation_energy_ev_per_atom": -2.999, "static_dielectric_constant": 12.803, "refractive_index": 1.967, "tauc_gap_ev": 4.922, "bulk_modulus_gpa": 55.993, "shear_modulus_gpa": 36.034, "electronic_dielectric_constant": 3.73, "hse06_gap_between_levels_at_gamma_ev": 4.895, "failures": [], "structure_from_the_learned_potential": {"cubic_cell_side_angstrom": 11.177, "positions_angstrom": {"O": [[9.21, 0.712, 5.773], [0.916, 1.779, 7.813], [8.45, 8.714, 2.372], [9.58, 9.065, 8.802], [3.24, 8.839, 9.359], [7.674, 10.013, 11.047], [9.494, 2.168, 7.79], [5.411, 9.526, 6.264], [7.518, 4.361, 8.235], [5.733, 7.637, 2.735], [1.902, 4.155, 9.479], [1.495, 5.331, 5.302], [10.749, 3.461, 6.101], [2.215, 8.656, 4.122], [7.449, 7.078, 8.545], [7.927, 5.808, 2.915], [3.69, 4.18, 1.017], [10.149, 5.524, 0.574], [0.911, 10.079, 9.461], [7.153, 10.829, 4.484], [5.403, 1.627, 4.094], [3.384, 6.038, 2.835], [4.448, 2.65, 8.881], [7.46, 4.408, 0.579], [9.25, 5.44, 6.37], [0.573, 10.98, 6.092], [5.794, 4.102, 2.512], [11.161, 8.442, 2.773], [1.591, 4.182, 2.823], [2.763, 9.016, 6.837], [0.372, 3.406, 0.144], [4.965, 5.004, 7.22], [0.741, 8.679, 0.468], [10.335, 4.629, 9.054], [1.711, 5.774, 0.694], [4.742, 11.042, 10.24], [6.784, 7.62, 0.03], [3.99, 6.856, 5.238], [1.253, 1.652, 1.808], [2.384, 10.549, 0.705], [10.172, 0.644, 2.677], [0.526, 6.845, 9.525], [5.765, 10.26, 1.452], [7.9, 1.026, 1.193], [3.188, 0.53, 8.425], [4.115, 4.179, 4.861], [3.336, 0.244, 5.387], [1.851, 1.457, 10.345], [5.434, 5.057, 10.14], [8.18, 9.403, 6.34], [5.571, 2.144, 0.459], [6.823, 1.058, 9.525], [4.601, 9.664, 3.892], [10.434, 1.125, 0.175], [1.358, 10.822, 3.419], [9.408, 2.953, 1.918], [9.397, 7.364, 4.428], [2.682, 3.606, 7.003], [7.201, 4.16, 5.009], [6.813, 9.556, 8.646], [9.702, 9.896, 4.313], [2.729, 6.564, 7.672], [5.608, 0.828, 6.767], [0.495, 2.02, 4.39], [6.961, 6.94, 5.793], [9.474, 7.975, 10.991], [3.144, 8.302, 1.836], [10.113, 4.806, 3.655], [5.037, 7.516, 7.983]], "Si": [[2.595, 5.057, 1.849], [8.558, 10.525, 5.234], [9.718, 8.574, 3.411], [0.731, 1.86, 0.275], [9.426, 1.397, 1.44], [0.526, 0.994, 3.086], [3.442, 8.01, 7.971]], "Ta": [[9.337, 4.044, 7.677], [0.544, 5.116, 10.507], [8.036, 8.557, 9.829], [10.792, 1.53, 6.461], [3.228, 5.355, 6.259], [5.182, 0.967, 8.567], [2.461, 2.604, 8.563], [2.634, 10.582, 10.013], [6.108, 5.615, 8.508], [5.658, 3.465, 4.223], [5.301, 11.03, 4.968], [5.543, 3.948, 0.604], [8.236, 5.951, 4.862], [0.466, 4.103, 4.353], [2.084, 10.105, 5.437], [6.767, 8.658, 1.558], [6.686, 8.511, 7.069], [1.6, 9.266, 2.026], [3.964, 7.747, 3.553], [6.443, 0.351, 0.118], [11.02, 8.5, 9.995], [8.928, 4.757, 1.705]]}}, "structure_relaxed_by_dft": {"cubic_cell_side_angstrom": 11.114, "positions_angstrom": {"O": [[9.162, 0.765, 5.634], [0.943, 1.714, 7.782], [8.361, 8.685, 2.403], [9.462, 8.913, 8.705], [3.188, 8.787, 9.253], [7.495, 9.9, 11.081], [9.475, 2.048, 7.753], [5.448, 9.478, 6.206], [7.44, 4.28, 8.184], [5.698, 7.726, 2.932], [1.891, 4.133, 9.395], [1.431, 5.312, 5.297], [10.69, 3.382, 6.081], [2.067, 8.461, 4.013], [7.416, 7.015, 8.546], [7.876, 5.834, 2.849], [3.595, 4.126, 1.001], [10.037, 5.534, 0.508], [0.845, 10.101, 9.364], [7.061, 10.746, 4.412], [5.421, 1.656, 4.047], [3.319, 6.001, 2.807], [4.462, 2.603, 8.897], [7.387, 4.321, 0.516], [9.228, 5.364, 6.35], [0.673, 10.879, 5.956], [5.73, 4.2, 2.464], [11.042, 8.498, 2.538], [1.49, 4.182, 2.787], [2.84, 8.959, 6.7], [0.361, 3.406, 0.148], [4.924, 4.942, 7.154], [0.982, 8.493, 0.305], [10.241, 4.514, 9.016], [1.66, 5.782, 0.662], [4.706, 10.945, 10.249], [6.784, 7.49, 0.12], [3.973, 6.78, 5.244], [1.306, 1.688, 1.796], [2.338, 10.555, 0.708], [10.188, 0.648, 2.681], [0.43, 6.783, 9.368], [5.671, 10.249, 1.627], [7.88, 0.976, 1.254], [3.217, 0.488, 8.378], [4.04, 4.154, 4.795], [3.337, 0.44, 5.49], [1.879, 1.462, 10.283], [5.338, 5.063, 10.074], [8.168, 9.422, 6.316], [5.466, 2.107, 0.577], [6.794, 1.06, 9.597], [4.174, 9.7, 4.097], [10.41, 1.096, 0.183], [1.476, 10.758, 3.354], [9.373, 2.948, 1.899], [9.456, 7.318, 4.372], [2.677, 3.523, 6.932], [7.167, 4.175, 4.944], [6.774, 9.504, 8.644], [9.66, 9.856, 4.268], [2.695, 6.515, 7.637], [5.66, 0.831, 6.759], [0.576, 1.998, 4.381], [7.008, 6.91, 5.783], [9.483, 8.139, 11.026], [3.272, 8.296, 1.774], [9.963, 4.758, 3.692], [5.033, 7.468, 7.91]], "Si": [[2.511, 5.029, 1.819], [8.49, 10.5, 5.145], [9.691, 8.549, 3.355], [0.753, 1.87, 0.275], [9.406, 1.383, 1.455], [0.614, 0.989, 3.067], [3.439, 7.955, 7.869]], "Ta": [[9.261, 3.919, 7.629], [0.519, 5.098, 10.396], [7.956, 8.482, 9.836], [10.788, 1.441, 6.393], [3.179, 5.283, 6.234], [5.207, 0.912, 8.585], [2.472, 2.557, 8.521], [2.594, 10.51, 9.933], [6.061, 5.569, 8.446], [5.615, 3.498, 4.163], [5.226, 11.058, 5.023], [5.448, 3.932, 0.579], [8.277, 5.907, 4.815], [0.422, 4.073, 4.35], [2.236, 10.057, 5.256], [6.697, 8.623, 1.61], [6.715, 8.462, 7.024], [1.662, 9.175, 1.926], [3.872, 7.674, 3.575], [6.34, 0.355, 0.27], [10.965, 8.47, 9.883], [8.834, 4.739, 1.644]]}}, "run_times": ["melt and quench on the learned potential PET-MAD-S 1.6 (with VASP's single points, to correct its pressure), 3 runs (98 to 102 atoms): 12,726 to 13,471 s each on 4 vCPUs (AMD EPYC).", "r²SCAN+rVV10 relaxation in VASP, 6 runs (98 to 102 atoms): 336 to 1,389 s each on 16 vCPUs (AMD EPYC, Intel Xeon).", "r²SCAN response to a field in VASP, 4 runs (98 to 102 atoms): 1,606 to 3,065 s each on 16 vCPUs (AMD EPYC, Intel Xeon).", "r²SCAN response to a field in VASP (again, by damped steps, as the Born charges had missed their sum rule), 2 runs (98 atoms): 2,196 to 5,161 s each on 16 vCPUs (AMD EPYC, Intel Xeon).", "r²SCAN+rVV10 force constants in VASP, 4 runs (98 to 102 atoms): 528 to 658 s each on 16 vCPUs (AMD EPYC, Intel Xeon).", "r²SCAN+rVV10 elastic constants in VASP, 6 runs (98 to 102 atoms): 761 to 1,243 s each on 16 vCPUs (AMD EPYC, Intel Xeon).", "HSE06 levels in VASP, 4 runs (98 to 102 atoms): 198 to 298 s each on 16 vCPUs (AMD EPYC, Intel Xeon).", "r²SCAN optical spectrum in VASP, 4 runs (98 to 102 atoms): 565 to 1,127 s each on 16 vCPUs (AMD EPYC, Intel Xeon).", "melt and quench on the learned potential PET-MAD-S 1.6, 3 runs (98 to 102 atoms): 3,609 to 7,725 s each on 4 vCPUs (AMD EPYC, Intel Xeon)."]}